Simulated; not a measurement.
{"formula": "Rb3Pm2DyTe6", "space_group": "C2/m", "property": "band gap", "method": {"name": "HSE06, without phonons or spin–orbit coupling, but for the values that name the coupling", "program": "our DFT code", "known_error": "In our tests on six semiconductors with 4f electrons in the core, HSE06's gap was narrower than the measured one, mostly an edge of absorption, by 0.35 eV on average and by up to 0.6."}, "notes": ["HSE06's band edges were sought on its k-mesh, at points where the ground state's bands lie at or near their edges, and where its own levels pointed to a narrower gap. So a place that symmetry doesn't fix is usually taken from those bands, and is only rough.", "Real 4f levels can lie within the gap, and absorb light below it.", "Coordinates of k are in the reciprocal axes of the conventional cell.", "The remaining notes are on the crystal's structure and ground state.", "Pm and Dy are calculated as trivalent, with their 4f electrons held in the core, so those moments and levels are left out. Their PAW files are pslibrary's, regenerated with an added f projector that was set by agreement with VASP.", "The ground state's values with spin–orbit coupling are our DFT code's without it, plus the changes that VASP finds in r²SCAN, since our DFT code can't add it with our PAW files that hold 4f electrons in the core."], "caution": "The crystal's structure or ground state is in some doubt; see the notes after the results.", "structure": {"cell": {"a": 7.874, "b": 13.638, "c": 8.841, "beta": 107.27}, "sites": [["Rb", "2a", 0, 0, 0], ["Rb", "4g", 0, 0.3313, 0], ["Pm", "4h", 0, 0.1664, 0.5], ["Dy", "2d", 0, 0.5, 0.5], ["Te", "4i", 0.2415, 0, 0.7057], ["Te", "8j", 0.2318, 0.3364, 0.7047]], "relaxed_in": "r²SCAN+rVV10", "starting_structure": "a calculated one from the Alexandria database"}, "values": {"band_gap_eV": 1.91, "gap_type": "indirect", "valence_top_at": "Γ", "conduction_bottom_at": "zone-boundary point k = (0, 1, 0)", "least_direct_gap_eV": 2.52, "least_direct_gap_at": "near k = (0, 0.84, 0)", "band_gap_with_spin_orbit_eV": 1.62, "least_direct_gap_with_spin_orbit_eV": 2.4}, "ground_state": {"method": "r²SCAN+rVV10", "program": "our DFT code", "energy_above_hull_meV_per_atom": 1, "band_gap_eV": 1.54, "band_gap_with_spin_orbit_eV": 1.25, "magnetic_order_without_4f_moments": "none"}, "notes_on_the_results": {"notes": ["The gap with spin–orbit coupling is HSE06's, less the 0.29 eV that the coupling takes from the gap in VASP's r²SCAN on this structure. That is only an estimate, and may be too wide, since VASP's band edges weren't searched for. The least direct gap with it is estimated in the same way. The coupling can't be added in our DFT code, since our PAW files with 4f electrons in the core are only scalar-relativistic.", "The remaining notes are on the crystal's structure and ground state.", "The ground state's band edges weren't searched for again with spin–orbit coupling, so its gap with that may be too wide."]}, "run_times": {"this_property": ["Our DFT code, HSE06 single point with band energies (12 atoms, 3×3×3 k-mesh, bands at 7 k-points): 5.3 min on 16 vCPUs (Intel Xeon)."]}}